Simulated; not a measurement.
{"formula": "Sc2Ni2Ag", "space_group": "P4/mbm", "property": "relaxed structure and formation energy", "method": {"name": "r²SCAN", "program": "dft", "known_error": "On alloys and other crystals with few anions or none in our tests, it missed measured formation enthalpies by 0.05 eV per atom and volumes by 1.5% on average. Its competing phases and elements may have used any of our builds. Put on one zero, their energies agreed within 0.13 meV per atom in nine of ten, but about one magnetic run in fifty ended in another state."}, "notes": ["A learned potential took the relaxation's first steps, and DFT finished it. No distortion of lower symmetry was looked for, except any that an order of spins or orbitals brings, so the crystal may be unstable against one.", "The hull is built from a list of measured and predicted phases of these elements, in the same method. Most of those were relaxed by a learned potential and then loosely by DFT, which in a few left the potential's cell as it was.", "In our tests the cohesive energies of 22 transition metals missed by 0.4 eV per atom on average, and a compound carries its elements' errors in proportion.", "The states at the Fermi level are averaged over about 0.1 eV.", "The formation energy is relative to hcp Sc (ferromagnetic in r²SCAN, unlike the real metal; the moments lower that metal by about 40 meV per Sc atom), ferromagnetic fcc Ni and fcc Ag.", "Our list of phases has no other structure of this formula, so none was compared."], "structure": {"cell": {"a": 7.027, "c": 3.284}, "sites": [["Sc", "4g", 0.1706, 0.6706, 0], ["Ni", "4h", 0.3755, 0.8755, 0.5], ["Ag", "2b", 0, 0, 0.5]], "relaxed_in": "r²SCAN", "before_relaxation": {"source": "a calculated one from the Alexandria database", "space_group": "P4/mbm", "cell": {"a": 7.083, "c": 3.317}, "sites": [["Sc", "4g", 0.1702, 0.6702, 0], ["Ni", "4h", 0.3756, 0.8756, 0.5], ["Ag", "2b", 0, 0, 0.5]]}}, "values": {"formation_energy_eV_per_atom": -0.382, "energy_above_hull_meV_per_atom": 38, "cohesive_energy_eV_per_atom": 4.43, "band_gap_eV": 0.0, "states_at_fermi_level_per_eV_per_atom": 0.74, "unenhanced_sommerfeld_coefficient_mJ_per_K2_per_mol_of_atoms": 1.74, "density_g_per_cm3": 6.45, "volume_Å3_per_atom": 16.22, "magnetic_order": "none", "dimensions_of_bonding": 3, "is_polar": false, "nearest_neighbours_Å": {"Ni–Ni": 2.48, "Sc–Ni": 2.62, "Ni–Ag": 2.78}, "neighbours": {"Sc": "6 Ni (2 at 2.62 and 4 at 2.66 Å), 4 Ag at 3.08 Å and 3 Sc (2 at 3.28 and 1 at 3.39 Å)", "Ni": "1 Ni at 2.48 Å, 6 Sc (2 at 2.62 and 4 at 2.66 Å) and 2 Ag at 2.78 Å", "Ag": "4 Ni at 2.78 Å, 8 Sc at 3.08 Å and 2 Ag at 3.28 Å"}, "lowest_mixture_of_other_formulas": [{"formula": "ScNi", "space_group": "Pm-3m", "share_of_atoms": 0.4, "formation_energy_eV_per_atom": -0.466, "structure_is_from": "the Materials Project"}, {"formula": "ScAg2", "space_group": "I4/mmm", "share_of_atoms": 0.3, "formation_energy_eV_per_atom": -0.292, "structure_is_from": "the Materials Project"}, {"formula": "ScNi2", "space_group": "Fd-3m", "share_of_atoms": 0.3, "formation_energy_eV_per_atom": -0.488, "structure_is_from": "the Materials Project"}], "energy_above_that_mixture_meV_per_atom": 38}, "notes_on_the_results": {"notes": ["No lower state came from starting with parallel or opposed spins."]}, "run_times": {"relaxation_and_ground_state": ["The learned potential PET-OMat, first guess at the structure, which DFT may not use (10 atoms): 9 s on 4 vCPUs (AMD EPYC).", "r²SCAN single point, 10 runs: from 12 s (10 atoms, 192 k-points, light settings) to 32 s (20 atoms, 96 k-points, spin-polarised, light settings) on 4 vCPUs, summing to 3.7 min.", "r²SCAN single point (20 atoms, 96 k-points, spin-polarised, light settings): 18 s on 16 vCPUs (AMD EPYC).", "r²SCAN relaxation (10 atoms, 224 k-points, 5 steps): 25 s on 4 vCPUs (AMD EPYC).", "r²SCAN relaxation (10 atoms, 500 k-points, 5 steps): 14 s on 16 vCPUs (AMD EPYC).", "r²SCAN single point with band energies (10 atoms, 256 k-points, bands at 158 k-points): 9 s on 16 vCPUs (AMD EPYC).", "Together these used 28 vCPU-minutes."]}}